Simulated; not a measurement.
{"material": "amorphous Ge₄₅Sb₁₁Se₂₉Te₁₅", "nominal_atomic_percent": {"Ge": 45.0, "Sb": 11.0, "Se": 29.0, "Te": 15.0}, "how_its_cells_were_made": "A learned potential (a NEP) cooled 6 melts of about 100 atoms (starting temperature 1200 K) at 0.7 K/ps, under 0.3 GPa, and another, PET-MAD, annealed them. VASP, in r²SCAN+rVV10 without spin, then relaxed each glass's atoms and volume at 0 K. The melts were cooled under a load, which was chosen to bring six trial glasses near their measured densities. So fast a quench leaves more disorder than a real glass has, and the composition may really crystallise or unmix.", "cell": "Number 1 of 6. One cell's values scatter about the glass's.", "atoms_in_the_cell": {"Ge": 44, "Sb": 10, "Se": 28, "Te": 15}, "structure": {"method": "A learned potential's quench, last relaxed in r²SCAN+rVV10 by our DFT code.", "cubic_cell_side_angstrom": 13.859, "positions_angstrom": {"Ge": [[4.65, 0.7, 9.08], [9.48, 8.25, 10.94], [10.78, 10.95, 0.0], [3.58, 4.19, 8.42], [9.38, 4.64, 12.43], [12.89, 2.66, 11.74], [5.92, 5.97, 6.07], [11.47, 3.64, 2.02], [10.6, 0.6, 5.81], [5.04, 3.68, 6.48], [12.37, 0.38, 7.9], [5.79, 2.02, 3.19], [13.03, 4.78, 8.5], [5.64, 11.76, 13.74], [13.05, 6.56, 10.27], [7.59, 10.38, 13.2], [12.66, 9.34, 2.32], [11.65, 4.13, 13.39], [1.1, 4.89, 1.76], [12.8, 6.22, 12.73], [2.63, 7.97, 2.96], [6.95, 3.3, 9.69], [4.02, 3.41, 4.27], [9.13, 6.93, 4.93], [0.91, 1.14, 8.12], [2.09, 0.56, 1.93], [10.42, 10.62, 6.04], [2.18, 1.74, 4.22], [7.6, 12.34, 2.94], [3.79, 12.41, 12.16], [0.1, 12.57, 4.86], [0.95, 7.75, 7.62], [2.13, 11.12, 13.61], [6.87, 5.84, 9.87], [1.25, 3.5, 8.9], [4.16, 7.76, 6.81], [6.15, 1.92, 0.66], [6.65, 2.04, 7.45], [6.77, 13.56, 6.44], [3.37, 9.22, 0.84], [1.65, 10.4, 5.16], [8.17, 2.44, 3.77], [6.74, 8.87, 7.26], [6.06, 11.36, 9.41]], "Sb": [[11.42, 5.61, 6.46], [12.28, 8.36, 6.82], [3.74, 5.52, 2.53], [12.85, 5.27, 3.77], [13.22, 0.14, 12.55], [4.24, 7.62, 12.63], [11.81, 8.84, 9.62], [7.9, 6.29, 0.23], [12.13, 1.04, 2.29], [0.11, 10.86, 10.08]], "Se": [[5.66, 13.64, 4.2], [2.01, 9.89, 7.51], [0.38, 1.96, 0.91], [5.13, 10.52, 1.87], [10.95, 0.36, 13.84], [0.43, 8.48, 4.11], [7.07, 5.83, 3.98], [13.03, 11.94, 7.02], [6.4, 13.43, 10.5], [6.9, 8.16, 12.29], [3.84, 9.35, 4.57], [1.42, 7.38, 9.94], [1.03, 6.64, 0.06], [1.21, 3.59, 11.32], [7.21, 13.45, 0.71], [0.12, 10.19, 12.63], [4.49, 6.26, 9.21], [9.86, 5.78, 10.38], [8.01, 10.07, 8.99], [9.32, 0.37, 3.32], [8.81, 10.06, 1.35], [4.65, 2.85, 10.39], [9.31, 11.26, 11.84], [7.81, 6.53, 7.61], [9.07, 3.86, 2.05], [1.31, 12.15, 1.82], [9.07, 12.78, 6.84], [5.27, 11.82, 7.16]], "Te": [[8.11, 9.44, 4.96], [11.52, 2.87, 9.52], [5.4, 5.04, 13.59], [11.52, 11.38, 3.66], [11.83, 12.88, 10.22], [2.19, 13.63, 9.97], [3.65, 1.18, 13.8], [9.0, 2.89, 6.27], [2.55, 0.17, 6.27], [10.86, 7.34, 2.81], [2.08, 5.92, 6.13], [10.93, 8.02, 13.26], [8.35, 2.31, 11.68], [13.7, 2.59, 4.93], [4.13, 10.01, 10.58]]}}, "density": {"method": "The volume that VASP's r²SCAN+rVV10 gave after the learned potential's quench.", "known_error": "It was about 4% under the measured density in 32 chalcogenide glasses and films.", "g_per_cm3": 5.33}, "thermal_conductivity": {"method": "Calculated by the harmonic theory of Allen and Feldman, in r²SCAN+rVV10 without spin, by our plane-wave PAW DFT code. That relaxed the cell's atoms again at its volume, to 0.003 eV/Å, and found its force constants by perturbation theory, at 300 eV and Γ. They were interpolated to 4×4×4 wavevectors. The long-ranged forces of the Born charges are left out in this cell, where the filled and empty levels at that k-point, which may be a defect's, lie within 0.5 eV, and the levels there are smeared by 0.05 eV. A mode's diffusivity sums its couplings to the others by the heat flux, and we gave that sum's delta function a Gaussian's standard deviation of 0.39 meV, which is four spacings of the lower half of the modes. The modes have Bose–Einstein statistics, and the structure is frozen at every temperature. Anharmonicity, the long free paths of sound waves, any electrons' heat and a film's interfaces are left out.", "known_error": "It usually reads low, and it failed its check on changes. For about 35 chalcogenide glasses and films at room temperature, it gave a median of about 0.75 of the measured value, and 0.6 to 1.15 for eight in ten. Most bulk selenides read about 0.7, as did Ge₂Sb₂Te₅, the best-measured film, while one laboratory's films and two Te-rich glasses mostly read high. It followed the changes among bulk Ge–Ga–Se glasses, but among like tellurides it did worse than assuming none. Other temperatures are unchecked, and many such glasses soften or crystallise below 600 K.", "at_300_k_w_per_m_k": 0.192, "along_x_y_and_z_at_300_k_w_per_m_k": [0.198, 0.19, 0.189], "by_temperature_w_per_m_k": {"100 K": 0.173, "150 K": 0.184, "200 K": 0.189, "250 K": 0.191, "300 K": 0.192, "400 K": 0.193, "500 K": 0.194, "600 K": 0.194}}, "run_times": ["r²SCAN+rVV10 relaxation, perturbation theory and Allen–Feldman sums in our DFT code (97 atoms): 770 s on 16 vCPUs (AMD EPYC)."]}